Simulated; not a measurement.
{"formula": "Ca2LaRu", "space_group": "Pnma", "property": "electric field gradients and quadrupole couplings", "method": {"name": "r²SCAN", "program": "dft", "known_error": "These runs use the DFT code's usual PAW data, as the ground state did."}, "notes": ["The gradients are for atoms at rest. Vzz is the tensor's principal value of largest size. A coupling is the size of eQVzz/h, for the isotope's tabulated quadrupole moment Q (Stone, IAEA, INDC(NDS)-0833, 2021).", "The gradients are those of the magnetic state, whose order, uneven filling of the orbitals or slight distortion can give a site a gradient or an asymmetry that the structure's symmetry forbids. Where it makes a site's atoms differ, the largest is given. An NQR line leaves out the hyperfine field of that order, which would split it."], "caution": "Some of these results are doubtful; see the notes after them.", "values": {"sites": {"Ca": {"Vzz_1e21_V_per_m2": 2.37, "asymmetry": 0.8, "isotope": "43Ca", "quadrupole_coupling_size_MHz": 2.34, "highest_NQR_line_MHz": 0.466}, "La": {"Vzz_1e21_V_per_m2": 20.6, "asymmetry": 0.15, "Vzz_axis": "towards a neighbouring Ru", "isotope": "139La", "quadrupole_coupling_size_MHz": 102, "highest_NQR_line_MHz": 21.9}, "Ru": {"Vzz_1e21_V_per_m2": 7.49, "asymmetry": 0.81, "isotope": "101Ru", "quadrupole_coupling_size_MHz": 83.4, "highest_NQR_line_MHz": 22.8}}}, "structure": {"cell": {"a": 7.544, "b": 9.919, "c": 6.682}, "sites": [["Ca", "8d", 0.1668, 0.0716, 0.1706], ["La", "4c", 0.0668, 0.25, 0.649], ["Ru", "4c", 0.3557, 0.25, 0.511]], "relaxed_in": "r²SCAN", "starting_structure": "a calculated one from the Alexandria database"}, "ground_state": {"method": "r²SCAN", "program": "dft", "energy_above_hull_meV_per_atom": 0, "magnetic_order": "ferromagnetic"}, "notes_on_the_results": {"notes": ["At Ca and Ru, a coarser mesh of k-points may change the gradient by up to a quarter, or by 0.04 × 10²¹ V/m² where it is small.", "Where the asymmetry is near 1, Vzz's sign and axis say little.", "The remaining notes are on the crystal's structure and ground state.", "DFT often gives a metal weak moments that the real one lacks, so this one's may not be real."]}, "run_times": {"this_property": ["r²SCAN single point with electric field gradients (16 atoms, 400 k-points, spin-polarised): 5.3 min on 16 vCPUs (Intel Xeon).", "r²SCAN single point with electric field gradients on a coarser k-mesh as a check (16 atoms, 180 k-points, spin-polarised): 3.2 min on 16 vCPUs (Intel Xeon).", "Together these used 2.3 vCPU-hours."]}}